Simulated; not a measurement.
{"formula": "TiTa2O6", "space_group": "C2/m", "property": "effective masses", "method": {"name": "r²SCAN+U without spin–orbit coupling or phonons, as the bare bands' conductivity masses, averaged over each edge's carriers at 300 K", "program": "The DFT code and BoltzTraP2 26.3.1", "known_error": "We have no test on magnets, whose masses depend strongly on the functional and the U."}, "notes": ["A carrier's mass is the harmonic mean over directions.", "The distance to the next band is the least at one k-point, among the states within 0.1 eV of the edge.", "Spin–orbit coupling on its heavy atoms can change the masses markedly.", "The moments are held in their order, which a real crystal may have lost at 300 K. Another order, even of nearly the same energy, can halve or double a heavy mass.", "These masses can depend strongly on the U, and with the same U two codes differed by a quarter in one of our tests. Real carriers in such a crystal may hop as small polarons, which are left out.", "Coordinates of k are in the reciprocal axes of the conventional cell.", "The remaining notes are on the crystal's structure and ground state.", "r²SCAN+U can choose the wrong magnetic order, or give one to a crystal that really has none.", "A U can give moments to a compound with one d electron that really has none, as it does the metal SrVO₃, and VO₂, whose ions really pair."], "caution": "Some of these results are doubtful; see the notes after them.", "structure": {"cell": {"a": 9.036, "b": 6.807, "c": 7.383, "beta": 114.06}, "sites": [["Ti", "4i", 0.3387, 0, 0.3366], ["Ta", "2a", 0, 0, 0], ["Ta", "2c", 0, 0, 0.5], ["Ta", "4i", 0.323, 0, 0.8147], ["O", "4g", 0, 0.2999, 0], ["O", "4i", 0.0903, 0, 0.2946], ["O", "4i", 0.2253, 0, 0.0228], ["O", "4i", 0.4305, 0, 0.64], ["O", "8j", 0.1702, 0.2099, 0.6703]], "relaxed_in": "r²SCAN+U (U = 1.4 eV on Ti)", "starting_structure": "a calculated one from the Materials Project"}, "values": {"electron_mass_mₑ": 1.3, "electron_masses_by_direction_mₑ": {"at 18° from c": 0.78, "at 18° from the normal to the bc plane": 1.8, "along b": 2.1}, "electron_density_of_states_mass_mₑ": 3.4, "effective_density_of_conduction_states_at_300_K_per_cm3": 1.6e+20, "conduction_bottom_at": "zone-boundary point k = (0.5, 0.5, 0)", "distance_to_the_next_conduction_band_of_its_spin_eV": 0.01, "hole_mass_mₑ": 1.1, "hole_masses_by_direction_mₑ": {"along b": 0.67, "at 2° from [101]": 0.9, "at 11° from [10−1]": 7.0}, "hole_density_of_states_mass_mₑ": 2.5, "effective_density_of_valence_states_at_300_K_per_cm3": 9.6e+19, "valence_top_at": "near k = (0, 0.5, 0.5)", "distance_to_the_next_valence_band_of_its_spin_eV": 0.73}, "ground_state": {"method": "r²SCAN+U", "program": "dft", "energy_above_hull_meV_per_atom": 35, "magnetic_order": "antiferromagnetic"}, "notes_on_the_results": {"notes": ["The gap of these bands, 0.16 eV, is well under HSE06's, 0.71, but HSE06 can overstate the gaps of such compounds, so either may be the nearer.", "The real crystal may be a metal, without these band edges."]}, "run_times": {"this_property": ["r²SCAN+U single point with band energies, 5 runs (18 atoms, 196 k-points, spin-polarised): from 41 s (bands at 86 k-points) to 1.8 min (bands at 320 k-points) on 16 vCPUs (AMD EPYC), summing to 5.8 min.", "BoltzTraP2, band interpolation and Boltzmann transport (18 atoms, 8 bands, 605 irreducible k-points): 9 s on 4 vCPUs (AMD EPYC).", "Together these used 93 vCPU-minutes."]}}